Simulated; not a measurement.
{"formula": "Na3Bi2CrSe6", "space_group": "C2/m", "property": "refractive index and optical absorption", "method": {"name": "r²SCAN+rVV10 by independent particles, moved to HSE06's gap, without excitons, local fields, phonons or spin–orbit coupling", "program": "dft", "known_error": "We have no test on magnets, and in our tests on 54 other crystals with direct gaps over 1.2 eV, it missed the refractive index measured below the gap by 3% on average."}, "notes": ["In a magnet one shift for all transitions is crude, and those within an ion's own shell, which colour many such crystals, are missing. If p, d or f levels of Bi form a band edge, spin–orbit coupling mixes them, which can brighten a weak or forbidden transition, though not one that parity forbids.", "Spin–orbit coupling, which is left out, narrows the band gap by an estimated 0.09 eV, and may move the onsets by as much.", "HSE06 can open a false gap in a magnetic chalcogenide, pnictide or intermetallic compound of V, Cr, Fe, Co or Ni that is really a metal, or make a real gap far too wide: in one of our tests three times the measured one.", "The onsets share the error of HSE06's gap. In our tests on 44 magnetic insulators of 3d metals, HSE06 missed the measured gap, mostly an edge of absorption, by 0.7 eV on average, and was usually too wide.", "Coordinates of k are in the reciprocal axes of the conventional cell.", "The remaining notes are on the crystal's structure and ground state.", "Without a U, the gap in r²SCAN+rVV10 of a compound with moments on an open d shell can be several times too narrow.", "r²SCAN+rVV10 can choose the wrong magnetic order, or give one to a crystal that really has none."], "caution": "Some of these results are doubtful; see the notes after them.", "structure": {"cell": {"a": 7.022, "b": 12.175, "c": 7.274, "beta": 109.05}, "sites": [["Na", "2a", 0, 0, 0], ["Na", "4g", 0, 0.3234, 0], ["Bi", "4h", 0, 0.165, 0.5], ["Cr", "2d", 0, 0.5, 0.5], ["Se", "4i", 0.2786, 0, 0.7268], ["Se", "8j", 0.2257, 0.3503, 0.7272]], "relaxed_in": "r²SCAN+rVV10", "starting_structure": "a calculated one from the Alexandria database"}, "values": {"refractive_index_at_long_wavelengths": 3.04, "electronic_permittivity": 9.21, "refractive_index_at_589_nm": 3.51, "refractive_index_at_589_nm_by_polarisation": {"perpendicular to the ab plane": 3.11, "along b": 3.68, "along a": 3.71}, "birefringence_at_long_wavelengths": 0.358, "birefringence_at_589_nm": 0.594, "abbe_number": null, "onset_of_direct_absorption_at_1_per_μm_eV": 1.67, "onset_above_band_gap_eV": 0.24, "onset_of_direct_absorption_at_10_per_μm_eV": 2.67, "direct_absorption_at_589_nm_per_μm": 2.4, "efficiency_of_an_ideal_solar_cell_0.5_μm_thick_by_direct_absorption_percent": 23.5}, "ground_state": {"method": "r²SCAN+rVV10", "program": "dft", "energy_above_hull_meV_per_atom": 37, "magnetic_order": "ferromagnetic"}, "notes_on_the_results": {"notes": ["Every transition is moved up by 0.39 eV, which makes the least direct gap 1.50 eV, as in HSE06. The band gap in HSE06 is 1.44 eV, and without phonons nothing is absorbed between the two.", "The transition across r²SCAN+rVV10's least direct gap, at the zone-boundary point k = (0.5, 0.5, 0), is weak: its Kane energy 2|p|²/m is 0.13 eV, as a mean over polarisations. The first transition at that point whose mean Kane energy is 1 eV or more lies 1.41 eV higher.", "The polarisations' onsets lie close together: their spread, from where one reaches 1 per μm to where all do, is 0.07 eV.", "Up to 9 eV, the mean ε₂, smoothed by 0.1 eV, has a peak of 17 at 4.3 eV.", "Light of 589 nm lies above the direct gap, so the index there is the real part of a complex one, which we haven't tested and which can change fast with the wavelength. The mean index rises by 0.6454 from 656 to 486 nm, for an Abbe number of 3.9, which doesn't count, since the crystal absorbs at or near those wavelengths.", "Sunlight (AM1.5G) offers 31.4 mA/cm² above the band gap of 1.44 eV, of which a film 500 nm thick on a mirror, with no reflection at its front, absorbs 22.6 by direct transitions. With only the radiative loss of a perfect absorber with that gap, a film's efficiency would be 23.5%."]}, "run_times": {"this_property": ["HSE06 single point with band energies, 2 runs (12 atoms, 3×3×3 k-mesh, bands at 12 k-points, spin-polarised): 83 to 89 s each on 16 vCPUs (Intel Xeon).", "PBEsol+U single point, 6 runs (12 atoms, 8 k-points, spin-polarised): 7 to 11 s each on 4 vCPUs (Intel Xeon), summing to 56 s.", "PBEsol+U search for the lowest filling of the orbitals (12 atoms, 8 k-points, spin-polarised, light settings): 10 s on 4 vCPUs (Intel Xeon).", "r²SCAN+rVV10 single point with independent-particle optics (12 atoms, 160 k-points, 80-point k-mesh for the optics, 145 bands, k·p interpolation between the k-points, spin-polarised): 38 s on 16 vCPUs (Intel Xeon).", "r²SCAN+rVV10 single point with independent-particle optics (12 atoms, 160 k-points, 1 k-point for the optics, 24 empty bands, spin-polarised): 65 s on 16 vCPUs (Intel Xeon).", "Together these used 78 vCPU-minutes."]}}